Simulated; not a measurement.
{"formula": "SrZnO2", "space_group": "Pna2_1", "property": "Raman spectrum", "method": {"name": "harmonic modes at Γ, from force constants, Born charges and Raman tensors by perturbation theory in r²SCAN, with Placzek's formula for a powder's areas at 532 nm and 300 K, off resonance", "program": "The DFT code, with our own scripts for the modes, their symmetries and their areas", "known_error": "In our tests on 40 insulators, half of 110 measured Raman lines were met within 1.4%, and nine in ten within 7%; the line of largest area was the one that is measured strongest in 8 of 10 crystals (whose spectra we took from memory), and no efficiency was set against a measured one."}, "notes": ["Strongest means of largest area. Widths aren't calculated, and a narrow line may stand taller.", "Only a few kinds of bond are examined in naming a mode's motion, so it may also stretch others.", "Stability away from Γ wasn't calculated.", "The remaining notes are on the crystal's structure and ground state.", "The gap of an oxide of Zn, Cd, In or tetravalent Sn in r²SCAN is often half the real one."], "caution": "Some of these results are doubtful; see the notes after them.", "values": {"lines_allowed_by_symmetry": 45, "strongest_line_cm-1": 100, "strongest_line_percent_of_area": 12, "strongest_line_efficiency_1e-9_per_cm_per_sr": 22, "total_efficiency_1e-9_per_cm_per_sr": 180, "lines": [{"frequency_cm-1": 55, "symmetry": "A2", "area_percent_of_strongest": 20, "kinetic_energy_and_motion": "Sr 56%, Zn 28%, O 16%"}, {"frequency_cm-1": 60, "symmetry": "B1", "area_percent_of_strongest": 6, "kinetic_energy_and_motion": "Sr 54%, Zn 28%, O 18%"}, {"frequency_cm-1": 71, "symmetry": "A1", "area_percent_of_strongest": 73, "kinetic_energy_and_motion": "Sr 83%"}, {"frequency_cm-1": 95, "symmetry": "A2", "area_percent_of_strongest": 23, "kinetic_energy_and_motion": "Sr 92%"}, {"frequency_cm-1": 100, "symmetry": "A1", "area_percent_of_strongest": 100, "kinetic_energy_and_motion": "Sr 54%, Zn 28%, O 19%"}, {"frequency_cm-1": 113, "symmetry": "B1", "area_percent_of_strongest": "<1", "kinetic_energy_and_motion": "Sr 62%, Zn 29%"}, {"frequency_cm-1": 115, "symmetry": "B2", "area_percent_of_strongest": 17, "kinetic_energy_and_motion": "Sr 50%, Zn 37%"}, {"frequency_cm-1": 126, "symmetry": "A2", "area_percent_of_strongest": 6, "kinetic_energy_and_motion": "Zn 67%, Sr 17%, O 16%"}, {"frequency_cm-1": 127, "symmetry": "A1", "area_percent_of_strongest": 12, "kinetic_energy_and_motion": "Zn 76%, Sr 15%"}, {"frequency_cm-1": 135, "symmetry": "B2", "area_percent_of_strongest": "<1", "kinetic_energy_and_motion": "Sr 96%"}, {"frequency_cm-1": 151, "symmetry": "A1", "area_percent_of_strongest": 11, "kinetic_energy_and_motion": "Zn 47%, Sr 46%"}, {"frequency_cm-1": 155, "symmetry": "B1", "area_percent_of_strongest": 1, "kinetic_energy_and_motion": "Zn 53%, Sr 40%"}, {"frequency_cm-1": 160, "symmetry": "A2", "area_percent_of_strongest": 11, "kinetic_energy_and_motion": "Sr 55%, Zn 35%"}, {"frequency_cm-1": 163, "symmetry": "B2", "area_percent_of_strongest": 2, "kinetic_energy_and_motion": "Zn 56%, Sr 39%"}, {"frequency_cm-1": 178, "symmetry": "B1", "area_percent_of_strongest": "<1", "kinetic_energy_and_motion": "Zn 59%, Sr 33%"}, {"frequency_cm-1": 187, "symmetry": "A2", "area_percent_of_strongest": "<1", "kinetic_energy_and_motion": "Zn 57%, Sr 31%"}, {"frequency_cm-1": 209, "symmetry": "B2", "area_percent_of_strongest": 4, "kinetic_energy_and_motion": "Zn 72%, Sr 21%"}, {"frequency_cm-1": 211, "symmetry": "A1", "area_percent_of_strongest": 15, "kinetic_energy_and_motion": "Zn 71%, Sr 26%"}, {"frequency_cm-1": 212, "symmetry": "A2", "area_percent_of_strongest": 4, "kinetic_energy_and_motion": "Zn 75%, Sr 18%"}, {"frequency_cm-1": 220, "symmetry": "B2", "area_percent_of_strongest": "<1", "kinetic_energy_and_motion": "Zn 64%, Sr 30%"}, {"frequency_cm-1": 226, "symmetry": "B1", "area_percent_of_strongest": "<1", "kinetic_energy_and_motion": "Zn 51%, Sr 38%"}, {"frequency_cm-1": 261, "symmetry": "A2", "area_percent_of_strongest": 78, "kinetic_energy_and_motion": "O 82%"}, {"frequency_cm-1": 268, "symmetry": "A1", "area_percent_of_strongest": 63, "kinetic_energy_and_motion": "O 84%"}, {"frequency_cm-1": 278, "symmetry": "B2", "area_percent_of_strongest": 30, "kinetic_energy_and_motion": "O 92%"}, {"frequency_cm-1": 291, "symmetry": "B1", "area_percent_of_strongest": 11, "kinetic_energy_and_motion": "O 80%, Zn 16%"}, {"frequency_cm-1": 331, "symmetry": "A1", "area_percent_of_strongest": 28, "kinetic_energy_and_motion": "O 80%"}, {"frequency_cm-1": 334, "symmetry": "B1", "area_percent_of_strongest": 13, "kinetic_energy_and_motion": "O 85%"}, {"frequency_cm-1": 343, "symmetry": "A2", "area_percent_of_strongest": 13, "kinetic_energy_and_motion": "O 80%; stretches Zn–O"}, {"frequency_cm-1": 343, "symmetry": "B1", "area_percent_of_strongest": 20, "kinetic_energy_and_motion": "O 83%; stretches Zn–O"}, {"frequency_cm-1": 348, "symmetry": "A1", "area_percent_of_strongest": 67, "kinetic_energy_and_motion": "O 84%"}, {"frequency_cm-1": 353, "symmetry": "B2", "area_percent_of_strongest": 9, "kinetic_energy_and_motion": "O 85%"}, {"frequency_cm-1": 369, "symmetry": "A2", "area_percent_of_strongest": 70, "kinetic_energy_and_motion": "O 92%"}, {"frequency_cm-1": 371, "symmetry": "B2", "area_percent_of_strongest": 2, "kinetic_energy_and_motion": "O 82%, Zn 15%; stretches Zn–O"}, {"frequency_cm-1": 402, "symmetry": "A1", "area_percent_of_strongest": 18, "kinetic_energy_and_motion": "O 95%; stretches Zn–O"}, {"frequency_cm-1": 415, "symmetry": "A2", "area_percent_of_strongest": 30, "kinetic_energy_and_motion": "O 91%; stretches Zn–O"}, {"frequency_cm-1": 418, "symmetry": "B2", "area_percent_of_strongest": 3, "kinetic_energy_and_motion": "O 95%"}, {"frequency_cm-1": 430, "symmetry": "A1", "area_percent_of_strongest": 26, "kinetic_energy_and_motion": "O 95%; stretches Zn–O"}, {"frequency_cm-1": 440, "symmetry": "B1", "area_percent_of_strongest": 4, "kinetic_energy_and_motion": "O 92%; stretches Zn–O"}, {"frequency_cm-1": 449, "symmetry": "B1", "area_percent_of_strongest": 10, "kinetic_energy_and_motion": "O 95%; stretches Zn–O"}, {"frequency_cm-1": 461, "symmetry": "B2", "area_percent_of_strongest": 10, "kinetic_energy_and_motion": "O 97%; stretches Zn–O"}, {"frequency_cm-1": 497, "symmetry": "A2", "area_percent_of_strongest": 8, "kinetic_energy_and_motion": "O 93%; stretches Zn–O"}, {"frequency_cm-1": 509, "symmetry": "A1", "area_percent_of_strongest": 6, "kinetic_energy_and_motion": "O 92%; stretches Zn–O"}, {"frequency_cm-1": 525, "symmetry": "A2", "area_percent_of_strongest": 8, "kinetic_energy_and_motion": "O 96%; stretches Zn–O"}, {"frequency_cm-1": 573, "symmetry": "B2", "area_percent_of_strongest": "<1", "kinetic_energy_and_motion": "O 99%; stretches Zn–O"}, {"frequency_cm-1": 573, "symmetry": "B1", "area_percent_of_strongest": "<1", "kinetic_energy_and_motion": "O 95%; stretches Zn–O"}], "optical_modes_by_where_symmetry_allows_them": {"Raman": "12A2", "Raman and infrared": "11A1 + 11B1 + 11B2"}, "mean_electronic_permittivity": 3.6}, "structure": {"cell": {"a": 6.274, "b": 7.218, "c": 5.542}, "sites": [["Sr", "4a", 0.1265, 0.1138, 0], ["Zn", "4a", 0.0728, 0.6309, 0.013], ["O", "4a", 0.0185, 0.5996, 0.3608], ["O", "4a", 0.1132, 0.1506, 0.4434]], "relaxed_in": "r²SCAN", "starting_structure": "a calculated one from the Alexandria database"}, "ground_state": {"method": "r²SCAN", "program": "dft", "energy_above_hull_meV_per_atom": 87, "magnetic_order": "none"}, "notes_on_the_results": {"notes": ["The line at 261 cm⁻¹ is 78% as strong as the strongest, so the calculation's error could make them change places.", "For the three strongest lines, the sites with at least 15% of the kinetic energy are: Sr (54%) and Zn (28%) in the A1 line at 100 cm⁻¹; O2 (80%) in the A2 line at 261 cm⁻¹; Sr (83%) in the A1 line at 71 cm⁻¹. An element's sites are numbered in the structure's order.", "With a least direct gap of only 2.50 eV in r²SCAN, the Raman strengths are rough, and in our test a gap of 1.2 eV gave ZnO the wrong strongest line. They grow fast as a gap narrows, so any error in the gap shows in them, and a laser of 2.33 eV that is near the real gap, or above it, gives other strengths, by resonance.", "Polar modes are given at their transverse frequencies, with only the Raman area that is scattered within about 15 cm⁻¹ of those. Their longitudinal and oblique waves scatter at other frequencies, up to 587 cm⁻¹, and are left out of the lines, the total and the shares.", "The remaining notes are on the crystal's structure and ground state.", "The crystal lies 87 meV per atom above another structure of this formula, a measured one (COD 1540012) in space group Pnma."]}, "run_times": {"this_property": ["r²SCAN DFPT Γ-point phonons, permittivity and Born charges with their ground state (16 atoms, 72 k-points, further k-points of its own for the field's response): 71 s on 16 vCPUs (AMD EPYC).", "r²SCAN DFPT Raman tensors and χ⁽²⁾ with their ground state (16 atoms, 4×4×4 k-mesh, 100-point k-mesh for the density and further k-points of its own for the field's response): 3.0 min on 16 vCPUs (AMD EPYC).", "Together these used 66 vCPU-minutes."]}}